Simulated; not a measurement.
{"formula": "C12H13N3O4", "space_group": "Cc", "property": "band gap under pressure", "method": {"name": "r²SCAN+rVV10, from cells of slightly less and more volume with the shape and atoms relaxed, at 0 K", "program": "dft", "known_error": "In our tests of r²SCAN on nine mostly stiff crystals without moments, the gap's dE/d ln V was on average 1.0 eV from the measured one and its dE/dP 7 meV per GPa, though a soft crystal's error per GPa can be many times that."}, "notes": ["Its molecules, chains or layers are only weakly bound to one another, so the modulus, and any slope per GPa, is rough.", "The remaining notes are on the crystal's structure and ground state.", "In a crystal of molecules, the gap in r²SCAN+rVV10 was typically 35 to 45% narrower than by G₀W₀ in our tests."], "structure": {"cell": {"a": 13.028, "b": 12.951, "c": 9.257, "beta": 130.78}, "sites": [["C", "4a", 0, 0.0226, 0], ["C", "4a", -0.0001, 0.3105, 0.0385], ["C", "4a", 0.1182, 0.386, 0.7632], ["C", "4a", 0.1519, 0.4815, 0.8531], ["C", "4a", 0.2091, 0.3336, 0.7586], ["C", "4a", 0.276, 0.4736, 0.432], ["C", "4a", 0.3027, 0.2072, 0.1503], ["C", "4a", 0.3355, 0.377, 0.845], ["C", "4a", 0.3675, 0.4759, 0.9264], ["C", "4a", 0.3599, 0.2961, 0.2538], ["C", "4a", 0.4394, 0.1044, 0.4258], ["C", "4a", 0.4616, 0.2895, 0.4553], ["H", "4a", 0.0062, 0.018, 0.8875], ["H", "4a", 0.0204, 0.3511, 0.6952], ["H", "4a", 0.0777, 0.319, 0.1913], ["H", "4a", 0.0852, 0.023, 0.6187], ["H", "4a", 0.0914, 0.1399, 0.2104], ["H", "4a", 0.082, 0.4777, 0.3589], ["H", "4a", 0.1822, 0.2595, 0.6877], ["H", "4a", 0.2245, 0.2076, -0.0034], ["H", "4a", 0.3019, 0.3982, 0.4987], ["H", "4a", 0.3004, 0.0488, 0.1489], ["H", "4a", 0.3244, 0.3695, 0.1801], ["H", "4a", 0.4011, 0.2581, 0.8022], ["H", "4a", 0.4657, 0.0265, 0.4811], ["O", "4a", 0.2266, 0.2094, 0.4623], ["O", "4a", 0.2271, 0.0422, 0.4675], ["O", "4a", 0.3553, 0.1282, 0.7337], ["O", "4a", 0.4316, 0.3285, 0.8544], ["N", "4a", 0.0223, 0.1276, 0.0672], ["N", "4a", 0.2691, 0.1275, 0.5541], ["N", "4a", 0.3418, 0.1137, 0.2346]], "relaxed_in": "r²SCAN+rVV10", "starting_structure": "a measured one from the Crystallography Open Database"}, "values": {"gap_slope_with_pressure_meV_per_GPa": -87.7, "gap_slope_with_log_volume_eV": 1.15, "least_direct_gap_slope_with_log_volume_eV": 1.35, "hydrostatic_bulk_modulus_GPa": 13.1}, "ground_state": {"method": "r²SCAN+rVV10", "program": "dft", "energy_above_hull_meV_per_atom": 303, "band_gap_eV": 3.15, "magnetic_order": "none"}, "notes_on_the_results": {"notes": ["With 2% less and more volume (steps of 0.02 in ln V), and the shape and atoms relaxed, the pressure changes by +0.28 and −0.24 GPa, which is a bulk modulus of 13.1 GPa. Each 1% of volume changes a by 0.54%, b by −0.07% and c by 0.82%, and the angles too.", "The r²SCAN+rVV10 gap changes by −24 meV when squeezed and by +22 meV when stretched, so dE/d ln V is 1.15 eV and dE/dP is −87.7 meV per GPa.", "The least direct gap changes by −28 meV when squeezed and by +26 meV when stretched, so its dE/d ln V is 1.35 eV and its dE/dP is −103.0 meV per GPa.", "The remaining notes are on the crystal's structure and ground state.", "Its volume ends 7% smaller and its cell's c ends 8% shorter than in the measured structure from which it began. The calculation leaves out thermal and zero-point expansion."]}, "run_times": {"this_property": ["r²SCAN+rVV10 relaxation in a fixed cell, 9 runs (64 atoms, 4×4×4 k-mesh): from 38 s (1 step) to 3.4 min (10 steps) on 16 vCPUs (Intel Xeon), summing to 16 min.", "r²SCAN+rVV10 single point with band energies, 3 runs (64 atoms, 16 k-points): from 21 s (bands at 26 k-points) to 34 s (bands at 43 k-points) on 16 vCPUs (Intel Xeon), summing to 82 s.", "Together these used 4.7 vCPU-hours."]}}